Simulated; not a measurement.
{"formula": "C9H9Cl3", "space_group": "P-1", "property": "refractive index and optical absorption", "method": {"name": "r²SCAN+rVV10 by independent particles, moved to HSE06's gap, without excitons, local fields, phonons or spin–orbit coupling", "program": "dft", "known_error": "In our tests on three crystals of molecules or rare-gas atoms the refractive index was 6 to 9% too high, partly because their relaxed cells are denser than the measured ones."}, "notes": ["Local fields, which are strong in a molecule or a molecular ion, would lower the index most along its bonds, and can halve the birefringence.", "The onsets rest on HSE06's gap, which is too narrow in such crystals, and leave out excitons, which lower a real edge and so take back much of that error, or reverse it. In our two tests, that gap lay 0.3 and 0.4 eV above the measured edge of absorption.", "Coordinates of k are in the reciprocal axes of the conventional cell.", "The remaining notes are on the crystal's structure and ground state.", "In a crystal of molecules, the gap in r²SCAN+rVV10 was typically 35 to 45% narrower than by G₀W₀ in our tests."], "values": {"refractive_index_at_long_wavelengths": 1.81, "electronic_permittivity": 3.28, "refractive_index_at_589_nm": 1.85, "refractive_index_at_589_nm_by_polarisation": {"nearly perpendicular to the bc plane": 1.59, "at 13° from b": 1.97, "at 43° from c": 1.98}, "birefringence_at_long_wavelengths": 0.344, "birefringence_at_589_nm": 0.387, "abbe_number": 25, "onset_of_direct_absorption_at_1_per_μm_eV": 4.99, "onset_above_band_gap_eV": 0.05, "onset_of_direct_absorption_at_10_per_μm_eV": 5.02, "direct_absorption_at_589_nm_per_μm": 0, "efficiency_of_an_ideal_solar_cell_0.5_μm_thick_by_direct_absorption_percent": 0.0}, "structure": {"cell": {"a": 7.296, "b": 8.668, "c": 8.713, "alpha": 120.04, "beta": 107.97, "gamma": 92.19}, "sites": [["C", "2i", 0.2176, 0.2118, 0.1092], ["C", "2i", 0.2356, 0.3334, 0.312], ["C", "2i", 0.2423, 0.5205, 0.3913], ["C", "2i", 0.2461, 0.2712, 0.4337], ["C", "2i", 0.2561, 0.3813, 0.622], ["C", "2i", 0.2582, 0.6423, 0.5791], ["C", "2i", 0.2606, 0.3016, 0.7402], ["C", "2i", 0.2617, 0.5656, 0.6879], ["C", "2i", 0.2721, 0.8429, 0.6635], ["H", "2i", 0.0922, 0.226, 0.0133], ["H", "2i", 0.1257, 0.1952, 0.6733], ["H", "2i", 0.1468, 0.8823, 0.7059], ["H", "2i", 0.1974, 0.0688, 0.0651], ["H", "2i", 0.2758, 0.8815, 0.5635], ["H", "2i", 0.2732, 0.4053, 0.8839], ["H", "2i", 0.3494, 0.2504, 0.0901], ["H", "2i", 0.3853, 0.2366, 0.7504], ["H", "2i", 0.406, 0.9228, 0.7933], ["Cl", "2i", 0.2286, 0.6017, 0.2422], ["Cl", "2i", 0.246, 0.0414, 0.3502], ["Cl", "2i", 0.2748, 0.7138, 0.921]], "relaxed_in": "r²SCAN+rVV10", "starting_structure": "a measured one from the Crystallography Open Database"}, "ground_state": {"method": "r²SCAN+rVV10", "program": "dft", "energy_above_hull_meV_per_atom": 119, "magnetic_order": "none"}, "notes_on_the_results": {"notes": ["Every transition is moved up by 0.78 eV, which makes the least direct gap 4.99 eV, as in HSE06. The band gap in HSE06 is 4.94 eV, and without phonons nothing is absorbed between the two.", "The transition across r²SCAN+rVV10's least direct gap, at a point near k = (0.48, −0.53, 0.28), is allowed: its Kane energy 2|p|²/m is 1.15 eV, as a mean over polarisations.", "Some polarisation reaches 1 per μm at 4.99 eV, and at 5.09 eV all of them do, a spread of 0.10 eV. The first polarisation lies at 27° from c and the last perpendicular to the bc plane, 85° apart.", "Up to 12 eV, the mean ε₂, smoothed by 0.1 eV, has peaks of 8.1 at 5.4 eV, 0.84 at 7.2 eV, 1.7 at 8.9 eV and 3.8 at 10.8 eV."]}, "run_times": {"this_property": ["HSE06 single point with band energies (42 atoms, 12 k-points, bands at 12 k-points): 31 s on 16 vCPUs (AMD EPYC).", "r²SCAN+rVV10 single point with independent-particle optics (42 atoms, 48 k-points, 171 bands, k·p interpolation between the k-points): 34 s on 16 vCPUs (AMD EPYC).", "r²SCAN+rVV10 single point with independent-particle optics (42 atoms, 48 k-points, 1 k-point for the optics, 65 empty bands): 23 s on 16 vCPUs (AMD EPYC).", "Together these used 23 vCPU-minutes."]}}